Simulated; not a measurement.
{"formula": "IrSb2", "space_group": "P2_1/c", "property": "band gap under pressure", "method": {"name": "r²SCAN, from cells of slightly less and more volume with the shape and atoms relaxed, at 0 K", "program": "our DFT code", "known_error": "In our tests of r²SCAN on nine mostly stiff crystals without moments, the gap's dE/d ln V was on average 1.0 eV from the measured one and its dE/dP 7 meV per GPa, though a soft crystal's error per GPa can be many times that."}, "notes": ["The slopes leave out spin–orbit coupling, which can change them."], "caution": "The crystal's structure or ground state is in some doubt; see the notes after the results.", "structure": {"cell": {"a": 6.647, "b": 6.594, "c": 6.746, "beta": 114.76}, "sites": [["Ir", "4e", 0.2287, 0.0007, 0.21], ["Sb", "4e", 0.1555, 0.6372, 0.3225], ["Sb", "4e", 0.3505, 0.1338, 0.6223]], "relaxed_in": "r²SCAN", "starting_structure": "a calculated one from the Materials Project"}, "values": {"gap_slope_with_pressure_meV_per_GPa": 23.4, "gap_slope_with_log_volume_eV": -2.98, "least_direct_gap_slope_with_log_volume_eV": -2.63, "hydrostatic_bulk_modulus_GPa": 128}, "ground_state": {"method": "r²SCAN", "program": "our DFT code", "energy_above_hull_meV_per_atom": 0, "band_gap_eV": 0.56, "band_gap_with_spin_orbit_eV": 0.6, "magnetic_order": "none"}, "notes_on_the_results": {"notes": ["With 2% less and more volume (steps of 0.02 in ln V), and the shape and atoms relaxed, the pressure changes by +2.67 and −2.43 GPa, which is a bulk modulus of 128 GPa. Each 1% of volume changes a by 0.34%, b by 0.28% and c by 0.30%, and the angles too.", "The r²SCAN gap changes by +60 meV when squeezed and by −59 meV when stretched, so dE/d ln V is −2.98 eV and dE/dP is 23.4 meV per GPa.", "The least direct gap changes by +53 meV when squeezed and by −53 meV when stretched, so its dE/d ln V is −2.63 eV and its dE/dP is 20.6 meV per GPa.", "The remaining notes are on the crystal's structure and ground state.", "An estimate puts this formula's other structure higher. It rests on a stored DFT result in ABINIT's r²SCAN, shifted by a fit to the scale of our DFT code's r²SCAN. Only the shift depends on a structure that a learned potential relaxed.", "Without spin–orbit coupling, a narrow gap in r²SCAN of a compound of Sb, Te, Hg or Tl can be too wide as well as too narrow."]}, "run_times": {"this_property": ["Our DFT code, r²SCAN relaxation in a fixed cell, 7 runs (12 atoms, 150 k-points): from 16 s (3 steps) to 24 s (5 steps) on 16 vCPUs (AMD EPYC), summing to 2.2 min.", "Our DFT code, r²SCAN single point with band energies, 3 runs (12 atoms, 96 k-points, bands at 64 k-points): 10 to 11 s each on 16 vCPUs (AMD EPYC), summing to 31 s.", "Together these used 44 vCPU-minutes."]}}